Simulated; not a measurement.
{"series": "The residual resistivity of Cu (fcc) with defects, about 25 for each 100 of all the crystal's sites", "what_changes": "the defect", "about": "These values are gathered from the members' own records, and the series may have further members that aren't given here. A pair of members is compared in the methods that have both. The methods disagree on it if two put it in opposite orders, each by more than any stated margin, and it's otherwise too close to tell if one is within that margin. Signs are counted likewise. A percentage is null where the mean size is within the margin. Agreement between methods doesn't show that they're right.", "quantities": [{"quantity": "the residual resistivity, in µΩ·cm", "methods_and_checks": ["The Kubo–Greenwood formula on plane-wave DFT in VASP, with our own extrapolation from an added scattering rate η to none, in three random supercells of about 200 sites, with their atoms at rest after relaxations by a learned potential and then PBEsol. The cells' scatter leaves a value unsure by several per cent or more, in all the methods alike, so close members' order is unsure. We didn't calculate whether a crystal would hold so much disorder. We compared about 680 of our results with about 3 defects for each 100 sites, in PBEsol, with the dilute limit by another method and program, which they needn't match exactly. In hosts with ample carriers, about 530 defects with no spin gave a median of 0.99 times that limit, with four fifths between 0.78 and 1.22 times, and all between 0.3 and 2.5. Another 70 weak scatterers, whose limit is under 5 µΩ·cm, gave 0.8 to 2.3 times, and 34 that were run with spin 0.2 to 1.9. In semimetals and other hosts with few carriers, 46 gave 0.1 to 3.3 times. That leaves out the cases that we call unresolved and ten whose guests lay in another place, and no larger amount was compared. The functionals share these errors, so their spread is no bound on them. This method narrowly passed its lab check on crystals. r²SCAN (or PBEsol, for three with moments) was off by a factor of 1.32 on average, where our limit for passing is 1.35, against the measured residual resistivities of 21 crystals with 2 to 26% of vacancies or solutes. It gave 0.6 to 1.3 times the measured value, but 3.5 times for one nitride whose perfect crystal is unstable. It put in the right order all ten pairs that differ only in amount, and whose measured values differ by over 20%. None had interstitials or exchanged atoms, and none was of NiAl, TiN, Ru, Mo, Rh or Ir."], "members": [{"member": "Ag on sites of Cu", "r²SCAN": 1.4, "PBEsol": 1.4, "LDA": 1.5}, {"member": "In on sites of Cu", "note": "In the relaxation up to 56% of a cell's atoms on sites moved by over 0.6 Å, so the lattice has partly rebuilt itself, and the name says only how it began. A cell changed its shape by 14%, which a film's surroundings might not allow.", "r²SCAN": 22.9, "PBEsol": 21.8, "LDA": 21.4}, {"member": "Mg on sites of Cu", "note": "In the relaxation up to 17% of a cell's atoms on sites moved by over 0.6 Å, so the lattice has partly rebuilt itself, and the name says only how it began. A cell changed its shape by 12%, which a film's surroundings might not allow.", "r²SCAN": 11.5, "PBEsol": 10.9, "LDA": 10.6}, {"member": "Ni on sites of Cu", "r²SCAN": 14.8, "PBEsol": 14.6, "LDA": 14.3}, {"member": "Pd on sites of Cu", "r²SCAN": 12.4, "PBEsol": 12.9, "LDA": 13.2}, {"member": "Zn on sites of Cu", "r²SCAN": 4.2, "PBEsol": 4.1, "LDA": 4.1}], "agreement": {"margin": 2.0, "all methods": {"on_each_member's_sign": {"agree": 5, "disagree": 0, "too_close_to_tell": 1}, "on_each_pair's_order": {"agree": 13, "disagree": 0, "too_close_to_tell": 2}}, "PBEsol against r²SCAN": {"on_each_member's_sign": {"agree": 5, "disagree": 0, "too_close_to_tell": 1}, "on_each_pair's_order": {"agree": 13, "disagree": 0, "too_close_to_tell": 2}, "mean_difference": -0.25, "mean_absolute_difference_as_percent_of_the_mean_size": 3.7, "mean_absolute_difference_in_changes_between_members_as_percent_of_their_mean_size": 7.1}, "LDA against r²SCAN": {"on_each_member's_sign": {"agree": 5, "disagree": 0, "too_close_to_tell": 1}, "on_each_pair's_order": {"agree": 13, "disagree": 0, "too_close_to_tell": 2}, "mean_difference": -0.35, "mean_absolute_difference_as_percent_of_the_mean_size": 5.8, "mean_absolute_difference_in_changes_between_members_as_percent_of_their_mean_size": 10.6}}}]}